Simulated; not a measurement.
{"formula": "FePd5Pt6", "space_group": "Immm", "property": "orbital make-up of the electronic states", "method": {"name": "r²SCAN, with Löwdin's projections of the states", "program": "our DFT code", "known_error": "In our tests on 61 crystals, our DFT code and VASP agreed within 0.05 eV on a centre and 1 point on a share nine times in ten, but another choice of orbitals often changes a share by 10 to 60% of itself, and typically moves a centre by 0.1 eV, or by 0.3 for an early metal's d and 0.7 for a metal's p."}, "notes": ["Our DFT code projects the states on free atoms' orbitals, made orthogonal by Löwdin's method, and our own script averages over energy, so counts and shares are approximate.", "A shell's centre is the mean energy of the middle 80% of its filled states, over all its element's atoms, and its marks are the means around their 10% and 90% points. Its count includes its share of the bonds, so a formally empty shell has one too.", "Energies are from the Fermi level, and states are counted down to −12 eV. A shell may have gaps between its marks, so its centre is a mean and needn't be a level. Weight in a distant band can pull a mark far out, and the centre too.", "Densities of states are of both spins, and are converged to about 5%, except beside narrow peaks and in dips. Those at the Fermi level are averaged over about 0.1 eV, so beside a steep edge they take in its tail.", "The rest of the states lies in shells that aren't named, such as most elements' outer s, or in no orbital, as between the atoms. Most metals' empty p shells aren't projected on, so their neighbours' counts and shares take in part of that weight.", "These states are calculated without spin–orbit coupling, which would split Pt 5d.", "The remaining notes are on the crystal's structure and ground state.", "r²SCAN puts the magnetic metals Cr, Fe and Co too low in energy beside many of their compounds, so one that has been made can seem unstable, most of all where that element is among its competing phases.", "r²SCAN can give a metal moments that are too large, or that the real one lacks, and can choose the wrong order."], "structure": {"cell": {"a": 3.885, "b": 7.864, "c": 11.715}, "sites": [["Fe", "2a", 0, 0, 0], ["Pd", "2d", 0.5, 0, 0.5], ["Pd", "4i", 0, 0, 0.3365], ["Pd", "4j", 0.5, 0, 0.165], ["Pt", "4h", 0, 0.2595, 0.5], ["Pt", "8l", 0, 0.2454, 0.1651]], "relaxed_in": "r²SCAN", "starting_structure": "a calculated one from the Alexandria database"}, "values": {"filled_shells": {"Fe 3d": {"electrons_per_atom": 6.3, "centre_eV": -4.04, "lower_mark_eV": -5.9, "upper_mark_eV": -1.3}, "Pd 4d": {"electrons_per_atom": 9.2, "centre_eV": -2.88, "lower_mark_eV": -5.4, "upper_mark_eV": -0.7}, "Pt 5d": {"electrons_per_atom": 9.0, "centre_eV": -3.22, "lower_mark_eV": -5.6, "upper_mark_eV": -0.7}}, "states_at_the_fermi_level_per_eV_per_atom": 0.98, "mean_states_per_eV_per_atom_in_ranges_from_the_fermi_level": {"−1.5 to 0 eV": 1.37, "−0.3 to 0 eV": 1.2, "0 to 0.3 eV": 0.88, "0 to 1.5 eV": 0.65}, "shares_at_the_fermi_level_percent": {"Pt 5d": 49, "Pd 4d": 40, "Fe 3d": 3, "the rest": 8}, "states_at_the_fermi_level_per_eV_per_atom_of_its_element": {"Fe 3d": 0.34, "Pd 4d": 0.94, "Pt 5d": 0.95}}, "ground_state": {"method": "r²SCAN", "program": "our DFT code", "energy_above_hull_meV_per_atom": 7, "magnetic_order": "ferromagnetic"}, "notes_on_the_results": {"notes": ["Within 1.5 eV of the Fermi level the density of states, per eV and atom and averaged over about 0.1 eV, is highest (1.50) at −0.40 eV. Within 1.5 eV of the Fermi level it is lowest (0.31) at the upper end of that range."]}, "run_times": {"this_property": ["Our DFT code, r²SCAN single point with density of states (12 atoms, 10×10×10 k-mesh, 19×19×19 k-mesh for the density of states, spin-polarised): 5.5 min on 16 vCPUs (Intel Xeon)."]}}